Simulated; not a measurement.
{"formula": "Tl5UTe5", "space_group": "P-1", "property": "effective masses", "method": {"name": "r²SCAN+rVV10 without spin–orbit coupling or phonons, as the bare bands' conductivity masses, averaged over each edge's carriers at 300 K", "program": "The DFT code and BoltzTraP2 26.3.1", "known_error": "We have no test on magnets or on f bands, whose masses depend strongly on the functional."}, "notes": ["A carrier's mass is the harmonic mean over directions.", "The distance to the next band is the least at one k-point, among the states within 0.1 eV of the edge.", "The moments are held in their order, which a real crystal may have lost at 300 K. Another order, even of nearly the same energy, can halve or double a heavy mass.", "In reality an actinide's 5f bands are much changed by spin–orbit coupling and by correlation, which are left out, so the figures for any edge that is made of them are only a rough guide.", "The remaining notes are on the crystal's structure and ground state.", "A partly filled 5f shell has several states in r²SCAN, and a calculation can end in one that is up to 0.1 eV per atom above the lowest, with another gap and another ranking of the magnetic orders. An order of the 5f electrons can distort a crystal far more here than it really does: in our tests it strained a cubic one by 3.5%.", "The ground state's moments on uranium are the spins alone, without the orbital moments that spin–orbit coupling brings. The real moments on uranium, and their order, may be quite different, or they may vanish.", "r²SCAN+rVV10 can choose the wrong magnetic order, or give one to a crystal that really has none."], "caution": "The crystal's structure or ground state is in some doubt; see the notes after the results.", "structure": {"cell": {"a": 6.444, "b": 7.953, "c": 9.417, "alpha": 107.37, "beta": 97.39, "gamma": 113.05}, "sites": [["Tl", "1a", 0, 0, 0], ["Tl", "2i", 0.2577, 0.6078, 0.1839], ["Tl", "2i", 0.3862, 0.7081, 0.7137], ["U", "1b", 0, 0, 0.5], ["Te", "1f", 0.5, 0, 0.5], ["Te", "2i", 0.1427, 0.3257, 0.3833], ["Te", "2i", 0.2007, 0.2978, 0.8168]], "relaxed_in": "r²SCAN+rVV10", "starting_structure": "a calculated one from the Alexandria database"}, "values": {"electron_mass_mₑ": 2.7, "electron_masses_by_direction_mₑ": {"at 3° from a": 1.4, "at 22° from the normal to the ac plane": 3.0, "normal to the ab plane": 31}, "electron_density_of_states_mass_mₑ": 3.7, "effective_density_of_conduction_states_at_300_K_per_cm3": 1.8e+20, "distance_to_the_next_conduction_band_of_its_spin_eV": 0.04, "hole_mass_mₑ": 0.75, "hole_masses_by_direction_mₑ": {"at 4° from a": 0.31, "at 13° from [01−1]": 2.2, "at 11° from [111]": 4.0}, "hole_density_of_states_mass_mₑ": 1.4, "effective_density_of_valence_states_at_300_K_per_cm3": 4.4e+19, "distance_to_the_next_valence_band_of_its_spin_eV": 0.19}, "ground_state": {"method": "r²SCAN+rVV10", "program": "dft", "energy_above_hull_meV_per_atom": 101, "magnetic_order": "antiferromagnetic"}, "notes_on_the_results": {"notes": ["The magnetic cell is twice as large as the crystal's primitive cell. That folds the bands, so the next band can be the same one, brought from another wavevector.", "The remaining notes are on the crystal's structure and ground state.", "The crystal's relaxation began in space group C2/m with 11 atoms in the primitive cell, and didn't keep that symmetry.", "The ground state's band edges weren't searched for again with spin–orbit coupling, so its gap with that may be too wide.", "In r²SCAN+rVV10, a gap as narrow as this crystal's is often half the real one, or less."]}, "run_times": {"this_property": ["r²SCAN+rVV10 single point with band energies, 6 runs (22 atoms, 60 k-points, spin-polarised): from 1.8 min (bands at 38 k-points) to 7.9 min (bands at 320 k-points) on 16 vCPUs (Intel Xeon), summing to 28 min.", "BoltzTraP2, band interpolation and Boltzmann transport (22 atoms, 16 bands, 836 irreducible k-points): 36 s on 4 vCPUs (AMD EPYC).", "Together these used 7.6 vCPU-hours."]}}